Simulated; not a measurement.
{"molecule": "Me2NNH2", "what": "How 1,1-dimethylhydrazine ionises, takes up an electron and breaks into ions, in the gas", "formula": "C2H8N2", "smiles": "CN(C)N", "about": "Each species is calculated as one molecule in vacuum, in its lowest form found. Molecules are chosen to fill series, and some have never been made.", "series": ["The ions of hydrazines, in the gas", "Ions by the loss of CH3 from hydrazines, in the gas", "Ions by the loss of H from hydrazines, in the gas", "Ions by the loss of NH2 from hydrazines, in the gas"], "method": {"program": "PySCF 2.15.1, with density fitting. Our own code converges most of its orbitals, by direct minimisation, moves the atoms, and does some of its sums in a faster order.", "structures": "Relaxed in ωB97X-D3(BJ) and def2-TZVP (def2-SVP on C and H past 12 atoms), with core potentials beyond Kr, and with diffuse s and p functions for an anion. Differences of its forces gave the harmonic vibrations. Hirshfeld's charges and spins rest on spherical, spin-restricted Hartree–Fock atoms in their ground configurations, with fractional fillings.", "search": "A neutral's shapes, conformers and spins were searched with the learned potential OrbMol-v2, and then with DFT. Each ion was relaxed in its likely spins, first in def2-SVP, from the neutral's structure, from forms that the potential proposed and, with up to 8 atoms, from stretched and bent ones. NMe2⁺ also started with a hydrogen moved on to the radical's N, O or S. An ion is given in the lowest form that any start reached, even if its bonds changed. Other isomers weren't searched for, and may lie lower.", "energies": "Differences of single points on those structures, with all electrons and scalar relativity (X2C), in x2c-TZVPPall with diffuse s, p and d functions (on H, x2c-TZVPall with a diffuse s). Each electronic state is the lowest found in ωB97X-D3(BJ), and the other methods start from it. Open shells are unrestricted, and so is a singlet where that was found to lower it. The main method is ωB97M-V, whose VV10 term is added after convergence, and B2GP-PLYP is a double hybrid. Each species has the spin that is lowest in ωB97M-V, unless all three other functionals put another lower. PBE0, and r²SCAN more so, tend to spread a hole or an extra electron too widely, which makes such ions too stable. An anion counts only if it holds its electron, in ωB97M-V and at its own structure, since the energy of one that doesn't depends on the basis.", "CCSD(T)": "On BHandHLYP's determinant of the same state, in x2c-QZVPPall with diffuse s to f functions (on H, x2c-TZVPPall with diffuse s and p). The empty orbitals are cut to the natural ones with fillings over about 10⁻⁴, and MP2 adds the rest. The valence is correlated, with the outer core of groups 1 to 12 and the filled d shell of groups 13 and 14. It isn't extrapolated to a complete basis.", "shared_terms": "Every method's value includes the same spin–orbit shift, from two-component X2C with Boettger's screening, in a split-valence basis, with 30% exact and 70% non-collinear Slater exchange, whose spin part is scaled where a transition metal's spin would otherwise change. In tests that scaling itself lowered a state by up to 0.14 eV (2% of an ionisation energy), and which states had it isn't recorded. The shift can also miss much of a degenerate level's lowering, which matters most in small radicals of heavy metals. Adiabatic values and thresholds are for 0 K, with the same unscaled zero-point energies. Vertical ones have none. An affinity is positive where the anion lies below the neutral.", "neutrals_whose_search_was_refined_in_PBE0-D3(BJ)_in_dft": ["CH3", "NMe2", "NH2"]}, "checks_against_measurements": ["On 58 measured vertical ionisation energies of main-group molecules (all closed-shell, and mostly halides, hydrides and organics), ωB97M-V is off by a mean of 0.14 eV (1.3%), which passes the limit of 3% that was set beforehand, as do its trends. Its mean signed error is -0.7%, and its largest is 0.64 eV. Its differences between related molecules are 8% off, and 123 of the 123 that are clearly not zero have the right sign. The other methods' mean errors are PBE0-D3(BJ) 2.6% on 58, r²SCAN-D4 3.9% on 58, B2GP-PLYP-D3(BJ) 1.5% on 58, CCSD(T) 0.8% on 57.", "On 34 measured adiabatic ionisation energies of main-group molecules (mostly small hydrides, halides and alkyls, and none of Ga, In, Sn or Zn), ωB97M-V is off by a mean of 0.16 eV (1.6%), which passes the limit of 3% that was set beforehand, as do its trends. Its mean signed error is -1.5%, and its largest is 0.49 eV. Its differences between related molecules are 6% off, and 62 of the 63 that are clearly not zero have the right sign. The other methods' mean errors are PBE0-D3(BJ) 2.0% on 52, r²SCAN-D4 2.6% on 52, B2GP-PLYP-D3(BJ) 1.4% on 52, CCSD(T) 0.7% on 52. Cases that ωB97M-V was probably fitted to don't count for it.", "On 16 measured thresholds of dissociative ionisation (of halomethanes, three hydrides and three carbonyls), ωB97M-V is off by a mean of 0.25 eV (2.1%), which passes the limit of 3% that was set beforehand, as do its trends. Its mean signed error is -2.1%, and its largest is 0.86 eV. Its differences between related molecules are 8% off, and 20 of the 21 that are clearly not zero have the right sign. The other methods' mean errors are PBE0-D3(BJ) 0.8% on 16, r²SCAN-D4 2.1% on 16, B2GP-PLYP-D3(BJ) 4.0% on 16, CCSD(T) 1.0% on 14.", "Vertical affinities and the other thresholds have no check of their own."], "check_of_the_search": "120 of these molecules, of up to 25 atoms, were drawn at random and calculated again from other starts, with twice the search. Of 63 main-group ones, 59 kept their ionisation energies and adiabatic affinity within 0.05 eV (about 0.5% of an ionisation energy), and in 1 a value changed by over 0.2 eV or only one search found the ion. Of 57 with a transition metal, 54 kept their ionisation energies and adiabatic affinity within 0.05 eV (about 0.5% of an ionisation energy), and in none a value changed by over 0.2 eV or only one search found the ion.", "check_in_a_second_code": "Psi4 1.11 repeated ωB97M-V's single points for 56 small molecules drawn at random, from its own first guess and with no search for the electronic state. Of 99 adiabatic ionisation energies and affinities, 88 agree within 0.02 eV (about 0.2% of an ionisation energy, or 1% of an affinity), and 9 differ by over 0.1 eV. In 8 of those Psi4's total energies are the higher, as they would be if it stopped in a higher state. The median difference is 0.3 meV. ", "ionisation": {"vertical_ionisation_energy": {"eV": {"ωB97M-V": 8.8, "PBE0-D3(BJ)": 8.64, "r²SCAN-D4": 8.54, "B2GP-PLYP-D3(BJ)": 8.79, "CCSD(T)": 8.88}, "agreement": "They agree on its sign, and span 0.34 eV (4% of ωB97M-V's).", "of_which_eV": {"spin–orbit": 0.0}}, "adiabatic_ionisation_energy": {"eV": {"ωB97M-V": 7.17, "PBE0-D3(BJ)": 7.02, "r²SCAN-D4": 6.97, "B2GP-PLYP-D3(BJ)": 7.14, "CCSD(T)": 7.31}, "agreement": "They agree on its sign, and span 0.34 eV (5% of ωB97M-V's).", "of_which_eV": {"zero-point": 0.0, "spin–orbit": 0.0}}, "the_ion's_relaxation_from_the_neutral's_structure_in_ωB97M-V_eV": -1.62, "the_orbital_that_is_emptied_in_ωB97M-V": {"percent_on": {"N 2p": 69, "H 1s": 20, "N 2s": 6}, "rms_radius_Å": 1.4, "without_that_electron_it_is_a": "doublet"}}, "attachment": {"notes": ["At the neutral's structure, Me2NNH2⁻ isn't bound in these calculations, so no vertical affinity is given.", "No form of Me2NNH2⁻ was found that holds its electron and lies less than 1 eV above Me2NNH2, in ωB97X-D3(BJ) and without zero-point energy."]}, "breaking": {"a_threshold_is": "The least energy that an electron has to bring, for two parts at rest in their lowest forms. An ion can appear later than that, since no barrier or rate of breaking is calculated, and attachment happens only at the molecule's resonances, which aren't calculated either. A negative threshold means that the step gives out energy. To break a bond into neutrals or an ion pair, an electron usually has to excite the molecule first, which can take several eV more than the energy given. Only the breaks that are listed were calculated, and another, such as one within a ligand or the loss of H2 or HX, may need less.", "breaks": [{"parts": [{"species": "CH3NNH2", "spins": {"CH3NNH2": "doublet", "CH3NNH2⁺": "singlet", "CH3NNH2⁻": "singlet"}, "in_ωB97M-V_eV": {"adiabatic ionisation energy": 6.99, "adiabatic electron affinity": -0.16}}, {"species": "CH3", "name": "methyl radical", "spins": {"CH3": "doublet", "CH3⁺": "singlet", "CH3⁻": "singlet"}, "in_ωB97M-V_eV": {"adiabatic ionisation energy": 9.74, "adiabatic electron affinity": 0.05}}], "thresholds": [{"bond dissociation energy at 0 K": "Me2NNH2 → CH3NNH2 + CH3", "eV": {"ωB97M-V": 2.68, "PBE0-D3(BJ)": 2.54, "r²SCAN-D4": 2.3, "B2GP-PLYP-D3(BJ)": 2.6, "CCSD(T)": 2.71}, "agreement": "They agree on its sign, and span 0.41 eV (15% of ωB97M-V's).", "of_which_eV": {"zero-point": -0.33, "spin–orbit": 0.0}}, {"dissociative ionisation": "e⁻ + Me2NNH2 → CH3NNH2⁺ + CH3 + 2 e⁻", "eV": {"ωB97M-V": 9.67, "PBE0-D3(BJ)": 9.64, "r²SCAN-D4": 9.43, "B2GP-PLYP-D3(BJ)": 9.61, "CCSD(T)": 9.7}, "agreement": "They agree on its sign, and span 0.27 eV (3% of ωB97M-V's).", "of_which_eV": {"zero-point": -0.26, "spin–orbit": 0.0}, "dissociation_energy_of_Me2NNH2⁺_into_these_in_ωB97M-V_eV": 2.49}, {"dissociative ionisation": "e⁻ + Me2NNH2 → CH3NNH2 + CH3⁺ + 2 e⁻", "eV": {"ωB97M-V": 12.42, "PBE0-D3(BJ)": 12.53, "r²SCAN-D4": 12.45, "B2GP-PLYP-D3(BJ)": 12.37, "CCSD(T)": 12.52}, "agreement": "They agree on its sign, and span 0.16 eV (1% of ωB97M-V's).", "of_which_eV": {"zero-point": -0.29, "spin–orbit": 0.0}, "dissociation_energy_of_Me2NNH2⁺_into_these_in_ωB97M-V_eV": 5.24}, {"dissociative attachment": "e⁻ + Me2NNH2 → CH3NNH2⁻ + CH3", "eV": {"ωB97M-V": 2.84, "PBE0-D3(BJ)": 2.8, "r²SCAN-D4": 2.51, "B2GP-PLYP-D3(BJ)": 2.75, "CCSD(T)": 2.78}, "agreement": "They agree on its sign, and span 0.33 eV (12% of ωB97M-V's).", "of_which_eV": {"zero-point": -0.43, "spin–orbit": 0.0}}, {"dissociative attachment": "e⁻ + Me2NNH2 → CH3NNH2 + CH3⁻", "eV": {"ωB97M-V": 2.63, "PBE0-D3(BJ)": 2.62, "r²SCAN-D4": 2.43, "B2GP-PLYP-D3(BJ)": 2.65, "CCSD(T)": 2.66}, "agreement": "They agree on its sign, and span 0.23 eV (9% of ωB97M-V's).", "of_which_eV": {"zero-point": -0.36, "spin–orbit": 0.0}}, {"ion pair": "e⁻ + Me2NNH2 → CH3NNH2⁺ + CH3⁻ + e⁻", "eV": {"ωB97M-V": 9.62, "PBE0-D3(BJ)": 9.71, "r²SCAN-D4": 9.56, "B2GP-PLYP-D3(BJ)": 9.66, "CCSD(T)": 9.64}, "agreement": "They agree on its sign, and span 0.15 eV (2% of ωB97M-V's).", "of_which_eV": {"zero-point": -0.29, "spin–orbit": 0.0}}]}, {"parts": [{"species": "(CH3)2NNH", "spins": {"(CH3)2NNH": "doublet", "(CH3)2NNH⁺": "singlet", "(CH3)2NNH⁻": "singlet"}, "in_ωB97M-V_eV": {"adiabatic ionisation energy": 6.52, "adiabatic electron affinity": -0.06}}, {"species": "H", "name": "hydrogen atom", "spins": {"H": "doublet", "H⁺": "singlet", "H⁻": "singlet"}, "in_ωB97M-V_eV": {"adiabatic ionisation energy": 13.45, "adiabatic electron affinity": 0.76}}], "thresholds": [{"bond dissociation energy at 0 K": "Me2NNH2 → (CH3)2NNH + H", "eV": {"ωB97M-V": 3.36, "PBE0-D3(BJ)": 3.21, "r²SCAN-D4": 3.16, "B2GP-PLYP-D3(BJ)": 3.3, "CCSD(T)": 3.42}, "agreement": "They agree on its sign, and span 0.26 eV (8% of ωB97M-V's).", "of_which_eV": {"zero-point": -0.35, "spin–orbit": 0.0}}, {"dissociative ionisation": "e⁻ + Me2NNH2 → (CH3)2NNH⁺ + H + 2 e⁻", "eV": {"ωB97M-V": 9.89, "PBE0-D3(BJ)": 9.83, "r²SCAN-D4": 9.8, "B2GP-PLYP-D3(BJ)": 9.79, "CCSD(T)": 9.86}, "agreement": "They agree on its sign, and span 0.10 eV (1% of ωB97M-V's).", "of_which_eV": {"zero-point": -0.29, "spin–orbit": 0.0}, "dissociation_energy_of_Me2NNH2⁺_into_these_in_ωB97M-V_eV": 2.71}, {"dissociative ionisation": "e⁻ + Me2NNH2 → (CH3)2NNH + H⁺ + 2 e⁻", "eV": {"ωB97M-V": 16.82, "PBE0-D3(BJ)": 16.85, "r²SCAN-D4": 16.77, "B2GP-PLYP-D3(BJ)": 16.87, "CCSD(T)": 17.02}, "agreement": "They agree on its sign, and span 0.25 eV (1% of ωB97M-V's).", "of_which_eV": {"zero-point": -0.35, "spin–orbit": 0.0}, "dissociation_energy_of_Me2NNH2⁺_into_these_in_ωB97M-V_eV": 9.64}, {"dissociative attachment": "e⁻ + Me2NNH2 → (CH3)2NNH⁻ + H", "eV": {"ωB97M-V": 3.42, "PBE0-D3(BJ)": 3.42, "r²SCAN-D4": 3.33, "B2GP-PLYP-D3(BJ)": 3.36, "CCSD(T)": 3.35}, "agreement": "They agree on its sign, and span 0.09 eV (3% of ωB97M-V's).", "of_which_eV": {"zero-point": -0.45, "spin–orbit": 0.0}}, {"dissociative attachment": "e⁻ + Me2NNH2 → (CH3)2NNH + H⁻", "eV": {"ωB97M-V": 2.6, "PBE0-D3(BJ)": 2.63, "r²SCAN-D4": 2.48, "B2GP-PLYP-D3(BJ)": 2.79, "CCSD(T)": 2.7}, "agreement": "They agree on its sign, and span 0.31 eV (12% of ωB97M-V's).", "of_which_eV": {"zero-point": -0.35, "spin–orbit": 0.0}}, {"ion pair": "e⁻ + Me2NNH2 → (CH3)2NNH⁺ + H⁻ + e⁻", "eV": {"ωB97M-V": 9.12, "PBE0-D3(BJ)": 9.25, "r²SCAN-D4": 9.12, "B2GP-PLYP-D3(BJ)": 9.28, "CCSD(T)": 9.14}, "agreement": "They agree on its sign, and span 0.16 eV (2% of ωB97M-V's).", "of_which_eV": {"zero-point": -0.29, "spin–orbit": 0.0}}]}, {"parts": [{"species": "NMe2", "name": "dimethylaminyl radical", "spins": {"NMe2": "doublet", "NMe2⁺": "singlet", "NMe2⁻": "singlet"}, "in_ωB97M-V_eV": {"adiabatic ionisation energy, to NMe2⁺ (rearranged)": 5.76, "adiabatic electron affinity": 0.47}, "notes": ["NMe2⁺ has 1 stretched or broken C–H bond (1.97 Å) and 1 new N–H contact at a bonding distance (1.02 Å).", "In the search's def2-SVP, the lowest form with the neutral's bonds is a triplet 3.2 eV higher, which may not be a minimum."]}, {"species": "NH2", "name": "amino radical", "spins": {"NH2": "doublet", "NH2⁺": "triplet", "NH2⁻": "singlet"}, "in_ωB97M-V_eV": {"adiabatic ionisation energy": 11.11, "adiabatic electron affinity": 0.67}}], "thresholds": [{"bond dissociation energy at 0 K": "Me2NNH2 → NMe2 + NH2", "eV": {"ωB97M-V": 2.59, "PBE0-D3(BJ)": 2.48, "r²SCAN-D4": 2.24, "B2GP-PLYP-D3(BJ)": 2.49, "CCSD(T)": 2.58}, "agreement": "They agree on its sign, and span 0.35 eV (14% of ωB97M-V's).", "of_which_eV": {"zero-point": -0.36, "spin–orbit": 0.0}}, {"dissociative ionisation": "e⁻ + Me2NNH2 → NMe2⁺ (rearranged) + NH2 + 2 e⁻", "eV": {"ωB97M-V": 8.35, "PBE0-D3(BJ)": 8.37, "r²SCAN-D4": 8.23, "B2GP-PLYP-D3(BJ)": 8.22, "CCSD(T)": 8.31}, "agreement": "They agree on its sign, and span 0.15 eV (2% of ωB97M-V's).", "of_which_eV": {"zero-point": -0.21, "spin–orbit": 0.0}, "dissociation_energy_of_Me2NNH2⁺_into_these_in_ωB97M-V_eV": 1.17}, {"dissociative ionisation": "e⁻ + Me2NNH2 → NMe2 + NH2⁺ + 2 e⁻", "eV": {"ωB97M-V": 13.7, "PBE0-D3(BJ)": 13.58, "r²SCAN-D4": 13.32, "B2GP-PLYP-D3(BJ)": 13.57, "CCSD(T)": 13.71}, "agreement": "They agree on its sign, and span 0.39 eV (3% of ωB97M-V's).", "of_which_eV": {"zero-point": -0.42, "spin–orbit": 0.0}, "dissociation_energy_of_Me2NNH2⁺_into_these_in_ωB97M-V_eV": 6.53}, {"dissociative attachment": "e⁻ + Me2NNH2 → NMe2⁻ + NH2", "eV": {"ωB97M-V": 2.13, "PBE0-D3(BJ)": 2.08, "r²SCAN-D4": 1.84, "B2GP-PLYP-D3(BJ)": 2.03, "CCSD(T)": 2.07}, "agreement": "They agree on its sign, and span 0.29 eV (14% of ωB97M-V's).", "of_which_eV": {"zero-point": -0.43, "spin–orbit": 0.0}}, {"dissociative attachment": "e⁻ + Me2NNH2 → NMe2 + NH2⁻", "eV": {"ωB97M-V": 1.92, "PBE0-D3(BJ)": 1.94, "r²SCAN-D4": 1.71, "B2GP-PLYP-D3(BJ)": 1.85, "CCSD(T)": 1.86}, "agreement": "They agree on its sign, and span 0.23 eV (12% of ωB97M-V's).", "of_which_eV": {"zero-point": -0.37, "spin–orbit": 0.0}}, {"ion pair": "e⁻ + Me2NNH2 → NMe2⁺ (rearranged) + NH2⁻ + e⁻", "eV": {"ωB97M-V": 7.68, "PBE0-D3(BJ)": 7.83, "r²SCAN-D4": 7.7, "B2GP-PLYP-D3(BJ)": 7.58, "CCSD(T)": 7.59}, "agreement": "They agree on its sign, and span 0.25 eV (3% of ωB97M-V's).", "of_which_eV": {"zero-point": -0.22, "spin–orbit": 0.0}}]}, {"parts": [{"species": "CH3N(CH2)NH2", "spins": {"CH3N(CH2)NH2": "doublet", "CH3N(CH2)NH2⁺": "singlet", "CH3N(CH2)NH2⁻": "singlet"}, "in_ωB97M-V_eV": {"adiabatic ionisation energy": 5.6, "adiabatic electron affinity, to CH3N(CH2)NH2⁻ (as loosely held pieces)": 1.12}, "notes": ["CH3N(CH2)NH2⁻ has 1 stretched or broken N–N bond (3.83 Å). Without the long bond, its pieces are C2H5N (Hirshfeld charge -0.26) and NH2 (Hirshfeld charge -0.75).", "In the search's def2-SVP, the lowest form with the neutral's bonds is a singlet 1.3 eV higher, which may not be a minimum."]}, {"species": "H", "name": "hydrogen atom", "spins": {"H": "doublet", "H⁺": "singlet", "H⁻": "singlet"}, "in_ωB97M-V_eV": {"adiabatic ionisation energy": 13.45, "adiabatic electron affinity": 0.76}}], "thresholds": [{"bond dissociation energy at 0 K": "Me2NNH2 → CH3N(CH2)NH2 + H", "eV": {"ωB97M-V": 3.9, "PBE0-D3(BJ)": 3.76, "r²SCAN-D4": 3.73, "B2GP-PLYP-D3(BJ)": 3.85, "CCSD(T)": 3.96}, "agreement": "They agree on its sign, and span 0.23 eV (6% of ωB97M-V's).", "of_which_eV": {"zero-point": -0.37, "spin–orbit": 0.0}}, {"dissociative ionisation": "e⁻ + Me2NNH2 → CH3N(CH2)NH2⁺ + H + 2 e⁻", "eV": {"ωB97M-V": 9.51, "PBE0-D3(BJ)": 9.4, "r²SCAN-D4": 9.38, "B2GP-PLYP-D3(BJ)": 9.4, "CCSD(T)": 9.51}, "agreement": "They agree on its sign, and span 0.13 eV (1% of ωB97M-V's).", "of_which_eV": {"zero-point": -0.27, "spin–orbit": 0.0}, "dissociation_energy_of_Me2NNH2⁺_into_these_in_ωB97M-V_eV": 2.33}, {"dissociative ionisation": "e⁻ + Me2NNH2 → CH3N(CH2)NH2 + H⁺ + 2 e⁻", "eV": {"ωB97M-V": 17.36, "PBE0-D3(BJ)": 17.4, "r²SCAN-D4": 17.34, "B2GP-PLYP-D3(BJ)": 17.42, "CCSD(T)": 17.57}, "agreement": "They agree on its sign, and span 0.23 eV (1% of ωB97M-V's).", "of_which_eV": {"zero-point": -0.37, "spin–orbit": 0.0}, "dissociation_energy_of_Me2NNH2⁺_into_these_in_ωB97M-V_eV": 10.18}, {"dissociative attachment": "e⁻ + Me2NNH2 → CH3N(CH2)NH2⁻ (as loosely held pieces) + H", "eV": {"ωB97M-V": 2.78, "PBE0-D3(BJ)": 2.88, "r²SCAN-D4": 2.76, "B2GP-PLYP-D3(BJ)": 2.67, "CCSD(T)": 2.66}, "agreement": "They agree on its sign, and span 0.22 eV (8% of ωB97M-V's).", "of_which_eV": {"zero-point": -0.55, "spin–orbit": 0.0}}, {"dissociative attachment": "e⁻ + Me2NNH2 → CH3N(CH2)NH2 + H⁻", "eV": {"ωB97M-V": 3.14, "PBE0-D3(BJ)": 3.18, "r²SCAN-D4": 3.05, "B2GP-PLYP-D3(BJ)": 3.34, "CCSD(T)": 3.24}, "agreement": "They agree on its sign, and span 0.29 eV (9% of ωB97M-V's).", "of_which_eV": {"zero-point": -0.37, "spin–orbit": 0.0}}, {"ion pair": "e⁻ + Me2NNH2 → CH3N(CH2)NH2⁺ + H⁻ + e⁻", "eV": {"ωB97M-V": 8.74, "PBE0-D3(BJ)": 8.82, "r²SCAN-D4": 8.7, "B2GP-PLYP-D3(BJ)": 8.89, "CCSD(T)": 8.79}, "agreement": "They agree on its sign, and span 0.19 eV (2% of ωB97M-V's).", "of_which_eV": {"zero-point": -0.27, "spin–orbit": 0.0}}]}], "notes": ["In ωB97M-V the lowest dissociative ionisation here is e⁻ + Me2NNH2 → NMe2⁺ (rearranged) + NH2 + 2 e⁻, at 8.35 eV. It's the lowest in the other methods too.", "Of the thresholds given, the lowest whose ion keeps its own bonds is e⁻ + Me2NNH2 → CH3N(CH2)NH2⁺ + H + 2 e⁻, at 9.51 eV.", "In ωB97M-V the lowest dissociative attachment here is e⁻ + Me2NNH2 → NMe2 + NH2⁻, at 1.92 eV. It's the lowest in the other methods too."]}, "structures": [{"species": "Me2NNH2", "spin": "singlet", "starts_relaxed": {"by the learned potential": 24, "by DFT": 1}, "in_ωB97X-D3(BJ)": {"parts": [{"part": "CH3", "count": 2, "distances_Å": {"C–H": [1.092, 1.092, 1.106]}, "Hirshfeld_charge_e": 0.05}, {"part": "N", "count": 1, "distances_Å": {"C–N": [1.452, 1.453]}, "Hirshfeld_charge_e": -0.14}, {"part": "NH2", "count": 1, "distances_Å": {"N–N": 1.42, "N–H": [1.013, 1.023]}, "Hirshfeld_charge_e": 0.03}], "zero_point_energy_eV": 2.997, "atoms_Å": "C 0.000 0.000 0.000; N -1.161 0.820 -0.299; C -1.378 1.834 0.717; N -2.345 0.047 -0.432; H -0.117 -0.557 0.948; H 0.888 0.631 0.079; H 0.160 -0.719 -0.806; H -0.499 2.480 0.774; H -2.247 2.432 0.445; H -1.551 1.396 1.716; H -2.326 -0.403 -1.339; H -2.374 -0.686 0.280"}}, {"species": "Me2NNH2⁺", "spin": "doublet", "⟨S²⟩_in_ωB97M-V": 0.75, "starts_relaxed": {"by the learned potential": 44, "by DFT": 2}, "in_ωB97X-D3(BJ)": {"parts": [{"part": "CH3", "count": 2, "distances_Å": {"C–H": [1.088, 1.09, 1.094]}, "Hirshfeld_charge_e": 0.27, "Hirshfeld_spin": 0.07}, {"part": "N", "count": 1, "distances_Å": {"C–N": [1.458, 1.458]}, "Hirshfeld_charge_e": 0.06, "Hirshfeld_spin": 0.48}, {"part": "NH2", "count": 1, "distances_Å": {"N–N": 1.319, "N–H": [1.012, 1.012]}, "Hirshfeld_charge_e": 0.39, "Hirshfeld_spin": 0.38}], "zero_point_energy_eV": 2.994, "atoms_Å": "C 0.000 0.000 0.000; N -1.321 0.613 0.067; C -1.559 1.781 0.906; N -2.361 -0.122 -0.278; H 0.180 -0.584 0.908; H 0.741 0.793 -0.081; H 0.060 -0.646 -0.877; H -0.731 2.473 0.771; H -2.490 2.262 0.607; H -1.617 1.473 1.955; H -2.197 -0.902 -0.901; H -3.269 0.323 -0.278"}}], "run_times": ["search over shapes, conformers and spins, with the learned potential OrbMol-v2, 4 runs (8 to 12 atoms): 23 to 33 s each on 4 vCPUs (AMD EPYC).", "ωB97X-D3(BJ) relaxations of a neutral species, with its vibrations, and its single points in four functionals and with spin–orbit coupling, and its ions at that structure, its Hartree–Fock orbitals and its dipole in small fields, in PySCF, 8 runs (1 to 12 atoms): 6 to 601 s each on 4 vCPUs (AMD EPYC).", "CCSD(T) in a quadruple-zeta basis, in PySCF, 8 runs (11 to 12 atoms): 49 to 431 s each on 8 vCPUs (AMD EPYC).", "search over the ions' shapes, conformers and spins, with the learned potential OrbMol-v2, 7 runs (3 to 12 atoms): 16 to 98 s each on 4 vCPUs (AMD EPYC, Intel Xeon).", "ωB97X-D3(BJ) relaxations of a cation, with its vibrations, and its single points in four functionals and with spin–orbit coupling, in PySCF, 8 runs (1 to 12 atoms): 4 to 551 s each on 4 vCPUs (AMD EPYC, Intel Xeon).", "ωB97X-D3(BJ) relaxations of an anion, in PySCF (12 atoms): 204 s on 4 vCPUs (AMD EPYC).", "CCSD(T) in a quadruple-zeta basis, in PySCF, 15 runs (1 to 9 atoms): 4 to 250 s each on 4 vCPUs (AMD EPYC, Intel Xeon).", "ωB97X-D3(BJ) relaxations of an anion, with its vibrations, and its single points in four functionals and with spin–orbit coupling, in PySCF, 7 runs (1 to 11 atoms): 4 to 528 s each on 4 vCPUs (AMD EPYC)."]}